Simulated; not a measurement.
{"formula": "Cs2LiVCl6", "space_group": "P-3m1", "property": "band gap", "method": {"name": "HSE06, without phonons or spin–orbit coupling", "program": "dft", "known_error": "In our tests on 44 magnetic insulators of 3d metals, HSE06 missed the measured gap, mostly an edge of absorption, by 0.7 eV on average, and was usually too wide."}, "notes": ["Whether the gap is direct is judged in the zone of the magnetic cell, which is twice as large as the crystal's primitive cell and folds its bands.", "Excitations within a partly filled d shell can absorb light far below this gap.", "The remaining notes are on the crystal's structure and ground state.", "r²SCAN+U+rVV10 can choose the wrong magnetic order, or give one to a crystal that really has none."], "values": {"band_gap_eV": 3.14, "gap_type": "indirect, but nearly direct", "least_direct_gap_eV": 3.16, "sizes_of_the_largest_moments_within_atomic_spheres_μB": {"V": 1.75}}, "structure": {"cell": {"a": 7.132, "c": 5.997}, "sites": [["Cs", "2d", "1/3", "2/3", 0.2432], ["Li", "1a", 0, 0, 0], ["V", "1b", 0, 0, 0.5], ["Cl", "6i", 0.157, 0.843, 0.7346]], "relaxed_in": "r²SCAN+U+rVV10 (U = 1 eV on V)", "starting_structure": "a calculated one, made by putting other elements into a structure from the Materials Project or the Crystallography Open Database and relaxing it with the learned potential PET-OMat"}, "ground_state": {"method": "r²SCAN+U+rVV10", "program": "dft", "energy_above_hull_meV_per_atom": 0, "band_gap_eV": 1.68, "magnetic_order": "antiferromagnetic"}, "run_times": {"this_property": ["HSE06 single point with band energies (20 atoms, 18 k-points, bands at 6 k-points, spin-polarised): 51 s on 32 vCPUs (AMD EPYC)."]}}